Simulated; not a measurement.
{"formula": "Cs5Rb3F8", "space_group": "R-3m", "property": "orbital make-up of the electronic states", "method": {"name": "r²SCAN, with Löwdin's projections of the states", "program": "our DFT code", "known_error": "In our tests on 61 crystals, our DFT code and VASP agreed within 0.05 eV on a centre and 1 point on a share nine times in ten, but another choice of orbitals often changes a share by 10 to 60% of itself, and typically moves a centre by 0.1 eV, or by 0.3 for an early metal's d and 0.7 for a metal's p."}, "notes": ["Our DFT code projects the states on free atoms' orbitals, made orthogonal by Löwdin's method, and our own script averages over energy, so counts and shares are approximate.", "A shell's centre is the mean energy of the middle 80% of its filled states, over all its element's atoms, and its marks are the means around their 10% and 90% points. Its count includes its share of the bonds, so a formally empty shell has one too.", "What a shell has below the lowest energy that is counted, as in the 2s bands of N, O and F, is left out, so its count can be short.", "Energies are from the valence-band top, and states are counted down to −12 eV, or −17 for Cs 5p and Rb 4p. A shell may have gaps between its marks, so its centre is a mean and needn't be a level. Weight in a distant band can pull a mark far out, and the centre too.", "The shares of the highest filled and the lowest empty state are means over any states that are degenerate with them. Those within 0.3 eV can differ, since a flatter band nearby can outweigh that state.", "The empty d shell of Cs isn't projected on, so the other atoms' shares take in part of that weight.", "These states are calculated without spin–orbit coupling, which would split Cs 5p and Rb 4p.", "The remaining notes are on the crystal's structure and ground state.", "The gap of a halide in r²SCAN is typically 25 to 35% too narrow, by our tests."], "caution": "Some of these results are doubtful; see the notes after them.", "values": {"filled_shells": {"Cs 5p": {"electrons_per_atom": 5.9, "centre_eV": -5.39, "lower_mark_eV": -5.9, "upper_mark_eV": -4.6}, "Rb 4p": {"electrons_per_atom": 6.0, "centre_eV": -7.77, "lower_mark_eV": -7.9, "upper_mark_eV": -7.6}, "F 2p": {"electrons_per_atom": 5.9, "centre_eV": -0.52, "lower_mark_eV": -0.9, "upper_mark_eV": -0.2}}, "shares_within_0.3_eV_of_the_valence_band_top_percent": {"F 2p": 92, "the rest": 8}, "shares_within_0.3_eV_of_the_conduction_band_bottom_percent": {"F 2p": 1, "the rest": 99}, "shares_of_the_highest_filled_state_percent": {"F 2p": 91, "the rest": 9}, "shares_of_the_lowest_empty_state_percent": {"the rest": 100}}, "structure": {"cell": {"a": 8.305, "c": 20.379}, "sites": [["Cs", "3a", 0, 0, 0], ["Cs", "3b", 0, 0, 0.5], ["Cs", "9d", 0.5, 0, 0.5], ["Rb", "9e", 0.5, 0, 0], ["F", "6c", 0, 0, 0.2552], ["F", "18h", 0.1628, 0.8372, 0.5872]], "relaxed_in": "r²SCAN", "starting_structure": "a calculated one from the Alexandria database"}, "ground_state": {"method": "r²SCAN", "program": "our DFT code", "energy_above_hull_meV_per_atom": 8, "magnetic_order": "none"}, "notes_on_the_results": {"notes": ["The highest energy at which Cs 5p holds most of the states is −4.87 eV, and the next band begins 3.95 eV above that. The highest energy at which Rb 4p holds most of the states is −7.57 eV, and the next band begins 1.30 eV above that.", "The rest of the states lies in shells that aren't named, such as most elements' outer s, or in no orbital, as between the atoms. At the conduction-band bottom it is so large that the named shells are a poor description. Most metals' empty p shells aren't projected on, so their neighbours' counts and shares take in part of that weight."]}, "run_times": {"this_property": ["Our DFT code, r²SCAN single point with density of states (16 atoms, 4×4×4 k-mesh, 8×8×8 k-mesh for the density of states): 24 s on 16 vCPUs (Intel Xeon)."]}}